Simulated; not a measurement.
{"formula": "FrBi2S4", "space_group": "P-1", "property": "orbital make-up of the electronic states", "method": {"name": "r²SCAN+rVV10, with Löwdin's projections of the states", "program": "our DFT code", "known_error": "In our tests on 61 crystals, our DFT code and VASP agreed within 0.05 eV on a centre and 1 point on a share nine times in ten, but another choice of orbitals often changes a share by 10 to 60% of itself, and typically moves a centre by 0.1 eV, or by 0.3 for an early metal's d and 0.7 for a metal's p."}, "notes": ["Our DFT code projects the states on free atoms' orbitals, made orthogonal by Löwdin's method, and our own script averages over energy, so counts and shares are approximate.", "A shell's centre is the mean energy of the middle 80% of its filled states, over all its element's atoms, and its marks are the means around their 10% and 90% points. Its count includes its share of the bonds, so a formally empty shell has one too.", "Energies are from the valence-band top, and states are counted down to −17 eV. A shell may have gaps between its marks, so its centre is a mean and needn't be a level. Weight in a distant band can pull a mark far out, and the centre too.", "The shares of the highest filled and the lowest empty state are means over any states that are degenerate with them. Those within 0.3 eV can differ, since a flatter band nearby can outweigh that state.", "The rest of the states lies in shells that aren't named, such as most elements' outer s, or in no orbital, as between the atoms. Most metals' empty p shells aren't projected on, so their neighbours' counts and shares take in part of that weight.", "These states are calculated without spin–orbit coupling, which would split Bi 6p.", "The remaining notes are on the crystal's structure and ground state.", "Nearly all the compounds of Fr from which the hull is built are copies of like elements' compounds, so a missing competing phase is likelier than usual.", "Without spin–orbit coupling, the gap in r²SCAN+rVV10 of a compound of Pb, Bi or Po can be far wider than the real one, as it is in PbTe and Bi₂Te₃.", "With spin–orbit coupling a gap in r²SCAN+rVV10 is usually too narrow, so it needn't be nearer the real one than the gap without."], "structure": {"cell": {"a": 6.18, "b": 7.051, "c": 10.174, "alpha": 81.08, "beta": 88.13, "gamma": 71.64}, "sites": [["Fr", "2i", 0.181, 0.1695, 0.061], ["Bi", "2i", 0.1509, 0.1857, 0.5541], ["Bi", "2i", 0.442, 0.5873, 0.6829], ["S", "2i", 0.0689, 0.4938, 0.7025], ["S", "2i", 0.2549, 0.8319, 0.412], ["S", "2i", 0.2978, 0.9285, 0.7697], ["S", "2i", 0.4011, 0.5861, 0.0675]], "relaxed_in": "r²SCAN+rVV10", "starting_structure": "a guess, made by putting other elements into another crystal's structure, with its cell estimated from like compounds, by learned potentials and a fit to DFT's volumes"}, "values": {"filled_shells": {"Bi 6s": {"electrons_per_atom": 1.9, "centre_eV": -10.25, "lower_mark_eV": -13.6, "upper_mark_eV": -4.1}, "Bi 6p": {"electrons_per_atom": 2.3, "centre_eV": null, "lower_mark_eV": null, "upper_mark_eV": -1.7}, "S 3p": {"electrons_per_atom": 4.7, "centre_eV": -2.21, "lower_mark_eV": -5.3, "upper_mark_eV": -0.5}}, "shares_within_0.3_eV_of_the_valence_band_top_percent": {"S 3p": 91, "Bi 6p": 3, "Bi 6s": 2, "the rest": 4}, "shares_within_0.3_eV_of_the_conduction_band_bottom_percent": {"Bi 6p": 52, "S 3p": 32, "Bi 6s": 5, "the rest": 11}, "shares_of_the_highest_filled_state_percent": {"S 3p": 94, "Bi 6s": 1, "Bi 6p": 1, "the rest": 4}, "shares_of_the_lowest_empty_state_percent": {"Bi 6p": 49, "S 3p": 33, "Bi 6s": 6, "the rest": 11}}, "ground_state": {"method": "r²SCAN+rVV10", "program": "our DFT code", "energy_above_hull_meV_per_atom": 31, "magnetic_order": "none"}, "notes_on_the_results": {"notes": ["Part of Bi 6p lies far down, among the s bands, which pull its lower mark down to −11.7 eV, and can pull its centre too, which comes out at −4.04 eV, so neither is given as a value."]}, "run_times": {"this_property": ["Our DFT code, r²SCAN+rVV10 single point with density of states (14 atoms, 60 k-points, 540-point k-mesh for the density of states): 1.8 min on 16 vCPUs (Intel Xeon)."]}}